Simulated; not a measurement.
{"formula": "Ag3PtRh3O8", "space_group": "C2/m", "property": "effective masses", "method": {"name": "r²SCAN without spin–orbit coupling or phonons, as the bare bands' conductivity masses, averaged over each edge's carriers at 300 K", "program": "The DFT code and BoltzTraP2 26.3.1"}, "notes": ["A carrier's mass is the harmonic mean over directions.", "The distance to the next band is the least at one k-point, among the states within 0.1 eV of the edge.", "Spin–orbit coupling on its heavy atoms can change the masses markedly.", "Coordinates of k are in the reciprocal axes of the conventional cell.", "The remaining notes are on the crystal's structure and ground state.", "r²SCAN puts Cu's and Ag's filled d levels too high, so such a compound's gap is typically 0.8 to 1.5 eV too narrow, and can close."], "caution": "Some of these results are doubtful; see the notes after them.", "values": {"electron_mass_mₑ": 0.68, "electron_masses_by_direction_mₑ": {"along b": 0.5, "normal to the ab plane": 0.59, "along a": 1.4}, "electron_density_of_states_mass_mₑ": 1.8, "effective_density_of_conduction_states_at_300_K_per_cm3": 6.2e+19, "conduction_bottom_at": "near k = (0.35, 0.41, −0.11)", "distance_to_the_next_conduction_band_eV": 0.55, "hole_mass_mₑ": 3.3, "hole_masses_by_direction_mₑ": {"at 3° from a": 2.3, "along b": 3.0, "at 3° from the normal to the ab plane": 6.7}, "hole_density_of_states_mass_mₑ": 6.1, "effective_density_of_valence_states_at_300_K_per_cm3": 3.7e+20, "valence_top_at": "zone-boundary point k = (1, 0, 0)", "distance_to_the_next_valence_band_eV": 0.09}, "structure": {"cell": {"a": 10.671, "b": 6.165, "c": 7.183, "beta": 120.31}, "sites": [["Ag", "2a", 0, 0, 0], ["Ag", "4e", 0.25, 0.25, 0], ["Pt", "2d", 0, 0.5, 0.5], ["Rh", "2c", 0, 0, 0.5], ["Rh", "4f", 0.25, 0.25, 0.5], ["O", "4i", 0.1114, 0, 0.3373], ["O", "4i", 0.3887, 0, 0.6607], ["O", "8j", 0.1372, 0.2518, 0.6609]], "relaxed_in": "r²SCAN", "starting_structure": "a calculated one from the Alexandria database"}, "ground_state": {"method": "r²SCAN", "program": "dft", "energy_above_hull_meV_per_atom": 49, "magnetic_order": "none"}, "notes_on_the_results": {"notes": ["The gap of these bands, 0.82 eV, is well under HSE06's with spin–orbit coupling, 2.15, but HSE06 can overstate the gaps of such compounds, so either may be the nearer."], "on_the_method": {"known_error": "We have no test on bands as narrow as its holes', whose masses depend strongly on the functional, and whose real carriers often hop as small polarons."}}, "run_times": {"this_property": ["r²SCAN single point with band energies, 5 runs (15 atoms, 5×5×5 k-mesh): from 7 s (bands at 86 k-points) to 23 s (bands at 320 k-points) on 16 vCPUs (AMD EPYC), summing to 78 s.", "r²SCAN single point with band energies (15 atoms, 5×5×5 k-mesh, bands at 2 k-points): 14 s on 4 vCPUs (AMD EPYC).", "BoltzTraP2, band interpolation and Boltzmann transport (15 atoms, 6 bands, 575 irreducible k-points): 7 s on 4 vCPUs (AMD EPYC).", "Together these used 22 vCPU-minutes."]}}